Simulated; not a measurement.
{"formula": "Ca2AgCoF8", "space_group": "Cmmm", "property": "a calculation that gave no result", "of": {"calculation": "a sum over the Fermi surface"}, "method": {"name": "a sum over the Fermi surface, for the crystal as relaxed in r²SCAN+U (U = 2.3 eV on Co)", "program": "dft"}, "notes": ["The remaining notes are on the crystal's structure and ground state.", "r²SCAN+U can choose the wrong magnetic order, or give one to a crystal that really has none."], "caution": "The crystal's structure or ground state is in some doubt; see the notes after the results.", "structure": {"cell": {"a": 6.942, "b": 7.083, "c": 7.07}, "sites": [["Ag", "2a", 0, 0, 0], ["Ca", "4l", 0, 0.5, 0.2572], ["Co", "2d", 0, 0, 0.5], ["F", "4g", 0.3076, 0, 0], ["F", "4h", 0.2882, 0, 0.5], ["F", "8n", 0, 0.1851, 0.2925]], "relaxed_in": "r²SCAN+U (U = 2.3 eV on Co)", "starting_structure": "a calculated one from the Alexandria database"}, "ground_state": {"method": "r²SCAN+U", "program": "dft", "energy_above_hull_meV_per_atom": 58, "magnetic_order": "ferromagnetic", "kind_of_order_is_decided_in_this_method": false}, "notes_on_the_results": {"notes": ["The sums over the Fermi surface didn't settle. Its pockets are too small for the densest k-meshes that were used.", "The remaining notes are on the crystal's structure and ground state.", "The magnetic order is undecided, since the lowest states are too close to rank with confidence.", "The crystal comes out as a metal with its U, which suits insulators: a U favours moments, and an order of charges or orbitals that would open a gap can be missed."]}, "run_times": {"this_calculation": ["r²SCAN+U single point with band energies, 27 runs (12 atoms, 500 k-points, spin-polarised): from 22 s (bands at 93 k-points) to 68 s (bands at 640 k-points) on 16 vCPUs (AMD EPYC), summing to 19 min.", "BoltzTraP2, band interpolation and Boltzmann transport, 4 runs (12 atoms, 2 bands): from 2 s (93 irreducible k-points) to 9 s (1,281 irreducible k-points) on 4 vCPUs (AMD EPYC), summing to 16 s.", "BoltzTraP2, band interpolation and Boltzmann transport, 2 runs (12 atoms, 2 bands): 42 s (3,629 irreducible k-points) and 8.3 min (10,233 irreducible k-points) on 32 vCPUs (AMD EPYC).", "Together these used 9.8 vCPU-hours."]}}